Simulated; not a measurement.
{"formula": "Tl3Bi2PuS6", "space_group": "C2/m", "property": "Bader charges", "method": {"name": "r²SCAN+rVV10, with Bader's analysis of the density", "program": "our DFT code", "known_error": "In our tests on over 100 crystals, our DFT code's and VASP's mean charges of an element differed by 0.01 e in the median, and by about 0.3 e at most, in perchlorates, where our DFT code's match a calculation with all the electrons."}, "notes": ["A Bader charge is not an oxidation state: in a salt it's usually smaller, and in an alloy it also counts how the atoms share the space.", "Our own script averages the atoms' charges, and gives any maximum of the density on a bond between two like atoms of a non-metal or metalloid to those atoms.", "The values leave out spin–orbit coupling.", "The remaining notes are on the crystal's structure and ground state.", "A partly filled 5f shell has several states in r²SCAN, and a calculation can end in one that is up to 0.1 eV per atom above the lowest, with another gap and another ranking of the magnetic orders.", "r²SCAN puts the filled 5f levels of plutonium too high and the empty ones too low, so the real gap may be much wider than r²SCAN's.", "The ground state's two gaps alone don't show whether spin–orbit coupling has inverted the bands.", "With spin–orbit coupling a gap in r²SCAN+rVV10 is usually too narrow, unless the bands are inverted, so it needn't be nearer the real one than the gap without.", "r²SCAN+rVV10 can choose the wrong magnetic order, or give one to a crystal that really has none."], "caution": "The crystal's structure or ground state is in some doubt; see the notes after the results.", "values": {"mean_charges_e": {"Tl": 0.6, "Bi": 1.36, "Pu": 1.81, "S": -1.06}, "mean_basin_volumes_Å3": {"Tl": 29.8, "Bi": 22.0, "Pu": 20.7, "S": 28.0}}, "structure": {"cell": {"a": 7.126, "b": 12.297, "c": 7.732, "beta": 107.88}, "sites": [["Tl", "2a", 0, 0, 0], ["Tl", "4g", 0, 0.3329, 0], ["Bi", "4h", 0, 0.1667, 0.5], ["Pu", "2d", 0, 0.5, 0.5], ["S", "4i", 0.238, 0, 0.7097], ["S", "8j", 0.235, 0.3351, 0.7079]], "relaxed_in": "r²SCAN+rVV10", "starting_structure": "a calculated one from the Alexandria database"}, "ground_state": {"method": "r²SCAN+rVV10", "program": "our DFT code", "energy_above_hull_meV_per_atom": 1, "magnetic_order": "antiferromagnetic", "kind_of_order_is_decided_in_this_method": false}, "notes_on_the_results": {"notes": ["The remaining notes are on the crystal's structure and ground state.", "The ground state's moments on plutonium are the spins alone, without the orbital moments that spin–orbit coupling brings. The real moments on plutonium, and their order, may be quite different, or they may vanish.", "The magnetic order is undecided, since the lowest states are too close to rank with confidence.", "The magnetic order is in doubt, since the runs that ranked the orders may have filled the orbitals differently."]}, "run_times": {"this_property": ["Our DFT code, r²SCAN+rVV10 single point with Bader charges (24 atoms, 75 k-points, spin-polarised): 4.4 min on 16 vCPUs (Intel Xeon)."]}}